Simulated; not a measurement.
{"formula": "Ce7FeBr12", "space_group": "R-3", "property": "altermagnetism and spin splitting", "method": {"name": "r²SCAN+rVV10", "program": "dft", "known_error": "Its classing of a given order agreed with a second analysis for all 137 antiferromagnets in our tests, so it is as sure as the calculated order and structure."}, "notes": ["These values belong to the calculated collinear order, which may well not be the real one, and another order would have others.", "The remaining notes are on the crystal's structure and ground state.", "r²SCAN leaves the 4f electron of trivalent Ce at the Fermi level, which can make an insulator a metal. A partly filled 4f shell has several states in r²SCAN, and a calculation can end in one that is up to 0.1 eV per atom above the lowest.", "Beside the open 4f shell of trivalent Ce, Eu or Yb, the gap in r²SCAN+rVV10 usually opens at the 4f levels, and was 4 to 8 times too narrow in our tests on five oxides.", "r²SCAN+rVV10 can choose the wrong magnetic order, or give one to a crystal that really has none.", "r²SCAN puts the magnetic metals Cr, Fe and Co too low in energy beside many of their compounds, so this crystal's energy above the hull may be too high."], "structure": {"cell": {"a": 15.012, "c": 10.377}, "sites": [["Ce", "3a", 0, 0, 0], ["Ce", "18f", 0.0422, 0.1631, 0.3452], ["Fe", "3b", 0, 0, 0.5], ["Br", "18f", 0.0217, 0.5875, 0.1607], ["Br", "18f", 0.0495, 0.1874, 0.8411]], "relaxed_in": "r²SCAN+rVV10", "starting_structure": "a calculated one from the Alexandria database"}, "values": {"is_altermagnet": false, "largest_spin_moment_within_a_sphere_μB": 1.43}, "ground_state": {"method": "r²SCAN+rVV10", "program": "dft", "energy_above_hull_meV_per_atom": 16, "magnetic_order": "antiferromagnetic", "kind_of_order_is_decided_in_this_method": false}, "notes_on_the_results": {"notes": ["In the calculated order, Fe spins are opposed in 2/3 of the Fe–Fe pairs at 9.33 Å and in none at 10.38 Å. In the calculated order, Ce spins are parallel out to 4.20 Å, and opposed in 2/3 of the Ce2–Ce2 pairs at 4.59 Å and in none at 5.45 Å. An element's sites are numbered as they come in the structure. The real crystal's pattern can be another.", "It isn't an altermagnet, since a translation takes one spin's atoms to the other's, which makes the two spins' bands the same at every k-point. None of the orders that were searched is one.", "The remaining notes are on the crystal's structure and ground state.", "Against the structure on which the magnetic orders were first compared, the lowest one's relaxation shifts atoms by up to 0.05 Å."]}}